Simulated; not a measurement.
{"formula": "FeNiPt", "space_group": "C2", "property": "magnetic ground state among collinear orders", "method": {"name": "r²SCAN", "program": "dft", "known_error": "On metals of V to Ni other than oxides and halides in our tests, it told rightly whether a magnet has a net moment or is an antiferromagnet in 82 of 96, made strong magnets' net moments 14% too large on average, and gave moments to 13 of 22 that have no magnetic order. Its competing phases and elements may have used any of our builds. Put on one zero, their energies agreed within 0.13 meV per atom in nine of ten, but about one magnetic run in fifty ended in another state."}, "notes": ["The moments are spins alone, and a site's is that within a sphere whose radius is about 0.4 of its atom's shortest bond.", "A label such as Fe1 counts that element's sites, in the structure's order.", "The values with spin–orbit coupling rest on a further run, with no atom moved and the spins started along c. All the others leave it out.", "Moments that are too large can reverse the polarisation's sign, as they do in iron.", "r²SCAN puts the magnetic metals Cr, Fe and Co too low in energy beside many of their compounds, so one that has been made can seem unstable, most of all where that element is among its competing phases.", "In our tests r²SCAN made most magnetic metals' net moments too large, a few by over half. A weak moment can be several times too large, and even a large one may not be real."], "caution": "Some of these results are doubtful; see the notes after them.", "values": {"magnetic_order": "ferromagnetic", "kind_of_order_is_decided_in_this_method": true, "net_moment_μB_per_formula_unit": 4.16, "magnetisation_T": 1.26, "site_moments_μB": {"Fe1": 3.23, "Fe2": 3.24, "Ni1": 0.75, "Ni2": 0.78, "Pt1": 0.35, "Pt2": 0.36}, "spin_polarisation_at_fermi_level_percent": -52, "with_spin_orbit": {"sizes_of_spin_moments_μB": {"Fe": 3.22, "Ni": 0.75, "Pt": 0.35}, "net_spin_moment_μB_per_formula_unit": 4.11}, "without_it_on_the_same_k_points": {"sizes_of_spin_moments_μB": {"Fe": 3.23, "Ni": 0.76, "Pt": 0.35}, "net_spin_moment_μB_per_formula_unit": 4.14}, "list_of_orders": [{"order": "parallel spins", "energy_meV_per_magnetic_atom": 0}, {"order": "spins opposed in 1/4 of the Fe1–Fe2 pairs at 2.73 Å, 1/4 at 3.57 Å and half of the Fe1–Fe1 pairs at 4.53 Å", "energy_meV_per_magnetic_atom": 71}, {"order": "spins opposed in none of the Fe1–Fe2 pairs at 2.73 Å, half at 3.57 Å and half of the Fe1–Fe1 pairs at 4.53 Å", "energy_meV_per_magnetic_atom": 93}, {"order": "spins opposed in all of the Fe1–Fe2 pairs at 2.73 Å, none at 3.57 Å and all of the Fe1–Fe1 pairs at 4.53 Å", "energy_meV_per_magnetic_atom": 105}]}, "structure": {"cell": {"a": 4.554, "b": 7.839, "c": 4.605, "beta": 110.73}, "sites": [["Fe", "2a", 0, 0, 0], ["Fe", "2b", 0, 0.1878, 0.5], ["Ni", "2a", 0, 0.3322, 0], ["Ni", "2b", 0, 0.5105, 0.5], ["Pt", "2a", 0, 0.662, 0], ["Pt", "2b", 0, 0.8528, 0.5]], "relaxed_in": "r²SCAN", "starting_structure": "a calculated one from the Alexandria database"}, "ground_state": {"method": "r²SCAN", "program": "dft", "energy_above_hull_meV_per_atom": 53}, "notes_on_the_results": {"notes": ["By their coarse meshes of k-points, the list's energies can be several meV off.", "The polarisation is averaged over about 0.1 eV, and is negative since it favours the minority spin.", "This is the lowest state found from 13 collinear starts. The list's distances and energies, per Fe or Ni atom, are from rougher runs with fewer k-points, on the structure relaxed from parallel spins. With the two compared states relaxed and with the full k-points, the best other state of short period (spins opposed in none of the Fe1–Fe2 pairs at 2.73 Å, half at 3.57 Å and half of Fe1–Fe1 at 4.53 Å) lies 88 meV per Fe or Ni atom higher. An order that turns over less often, as with two layers up and two down, or unevenly, as with one spin in four, lies closer to parallel spins, at +71 meV per Fe or Ni atom in the rougher runs, but isn't counted as the best other state. The list leaves out further states, from +99 up."]}}